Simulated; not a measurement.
{"formula": "YInO3", "space_group": "Ia-3", "property": "random alloy", "of": {"alloy": "(Y1-xInx)2O3", "x": 0.5}, "method": {"name": "r²SCAN on a special quasirandom cell of 120 atoms, at 0 K and without the entropy of mixing; the gap is HSE06's without spin–orbit coupling, self-consistent on one k-point, plus what a dense mesh adds in the end members, and with degenerate band edges averaged", "program": "The DFT code, and icet 4.0 for the arrangement", "known_error": "In our tests on 31 oxides and halides of Zn, Cd, Ga, In, Ge, Sn or Sb, HSE06's gap was nearly always narrower than the measured one, by 0.55 eV on average."}, "notes": ["The distances are means over each shared site's 6 nearest atoms.", "Y is spread evenly over 2 kinds of site, though real atoms may prefer one."], "caution": "Some of these results are doubtful; see the notes after them.", "values": {"band_gap_eV": 3.82, "band_gap_with_spin_orbit_eV": 3.82, "gap_type": null, "bowing_at_this_x_eV": null, "end_members_gaps_in_this_structure_eV": {"Y2O3": 5.65, "In2O3": 2.6}, "mixing_energy_meV_per_atom": 34.2, "interaction_parameter_eV_per_shared_site": 0.342, "formation_energy_eV_per_atom": -2.827, "density_g_per_cm3": 5.96, "volume_Å3_per_atom": 14.03, "volume_above_vegards_law_percent": 0.3, "mean_nearest_neighbour_distances_Å": {"Y–O": 2.27, "In–O": 2.21}}, "measured": ["Measured on undoped YInO3 (P63cm): band gap 3.8 eV (powder, diffuse reflectance edge)."], "structure": {"cell": {"a": 10.393}, "sites": [[{"Y": 0.5, "In": 0.5}, "8a", 0, 0, 0], [{"Y": 0.5, "In": 0.5}, "24d", 0.2826, 0, 0.25], ["O", "48e", 0.097, 0.1414, 0.6303]], "relaxed_in": "r²SCAN", "starting_structure": "one between the relaxed Y2O3 and In2O3, both begun in the structure of Y2O3, which is a measured one from the Crystallography Open Database"}, "ground_state": {"method": "r²SCAN", "program": "dft", "energy_above_hull_meV_per_atom": 34}, "notes_on_the_results": {"notes": ["The valence top has only 44% of its weight at Γ, unlike an end member's, so the gap counts as neither direct nor indirect. It may be narrower in a larger cell.", "The bowing has no value, since a band edge is unlike the end members'. Taken as they stand, the gaps would give 1.28 eV.", "The structure is the supercell's average, in Y2O3's symmetry, and the atoms lie up to 0.12 Å from its sites. A learned potential took the relaxation's first steps, and DFT finished it.", "The formation energy is relative to tetragonal In, hcp Y (ferromagnetic in r²SCAN, unlike the real metal; the moments lower it by about 40 meV per atom) and O₂ molecules.", "Another structure of this formula, a measured one (COD 4031663) in space group P6_3cm, lies 30 meV per atom below the crystal. That structure has a formation energy of −2.857 eV per atom and 14.0 Å³ per atom, and is listed with 30 atoms in its primitive cell. On its own mesh of k-points, that structure's gap is 2.6 eV in r²SCAN."]}, "run_times": {"this_property": ["The learned potential PET-MAD, first guess at the structure, which DFT may not use, 2 runs (40 atoms): 11 to 13 s each on 4 vCPUs.", "r²SCAN single point, 6 runs (40 atoms): from 15 s (4×4×4 k-mesh) to 59 s (3×3×3 k-mesh, spin-polarised) on 4 vCPUs, summing to 3.6 min.", "r²SCAN single point (40 atoms, 5×5×5 k-mesh): 11 s on 16 vCPUs (Intel Xeon).", "r²SCAN relaxation, 5 runs: from 9 s (40 atoms, 3×3×3 k-mesh, 2 steps) to 5.3 min (120 atoms, 2×2×2 k-mesh, 4 steps) on 16 vCPUs, summing to 7.2 min.", "r²SCAN single point with band energies, 2 runs (40 atoms, 3×3×3 k-mesh): 2 s (bands at 12 k-points) and 3 s (bands at 26 k-points) on one H100 GPU.", "r²SCAN single point with band energies, 2 runs: 28 s (40 atoms, 3×3×3 k-mesh, bands at 25 k-points) and 6.8 min (120 atoms, 1 k-point, bands at 14 k-points) on 16 vCPUs.", "r²SCAN single point with band energies, 3 runs (40 atoms): from 17 s (3 k-points, bands at 3 k-points) to 22 s (3×3×3 k-mesh, bands at 2 k-points) on 4 vCPUs (Intel Xeon), summing to 57 s.", "The learned potential PET-MAD, relaxations of the shaken end members, with the choice of their supercell (120 atoms): 39 s on 4 vCPUs (Intel Xeon).", "HSE06 single point with band energies, 3 runs (40 atoms, bands at 3 k-points): from 2.3 min (3 k-points) to 2.9 min (2×2×2 k-mesh) on 16 vCPUs, summing to 7.9 min.", "HSE06 single point with band energies (40 atoms, 3×3×3 k-mesh, bands at 3 k-points): 1.8 min on 32 vCPUs (AMD EPYC).", "icet and the learned potential PET-MAD, search for a special quasirandom structure, and its relaxation to start DFT from (120 atoms): 38 s on 4 vCPUs (Intel Xeon).", "r²SCAN+SOC single point with band energies, 2 runs (40 atoms, 3 k-points, bands at 3 k-points): 96 s to 1.8 min each on 16 vCPUs.", "HSE06 single point with unfolded bands (120 atoms, 1 k-point, bands at 3 k-points): 38 min on 16 vCPUs (Intel Xeon).", "Together these used 19 vCPU-hours and 5 s of an H100.", "Its runs, timed or not, include those on its pure end members."]}}